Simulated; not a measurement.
{"formula": "AgPtAsS2", "space_group": "Cmc2_1", "property": "refractive index and optical absorption", "method": {"name": "r²SCAN by independent particles, moved to HSE06's gap, without excitons, local fields, phonons or spin–orbit coupling", "program": "dft", "known_error": "In our tests on 54 crystals with direct gaps over 1.2 eV, it missed the refractive index measured below the gap by 3% on average, while Abbe numbers were about a quarter too high, and absorption near the edge was often only half the measured."}, "notes": ["If p, d or f levels of Pt form a band edge, spin–orbit coupling mixes them, which can brighten a weak or forbidden transition, though not one that parity forbids, and can shrink the spread between polarisations.", "The onsets share the error of HSE06's gap. In our tests on nine compounds of Pd, Pt or Ir without moments, none an oxide, fluoride or chloride, HSE06 missed the measured gap by 0.3 eV on average, either way.", "Coordinates of k are in the reciprocal axes of the conventional cell.", "The remaining notes are on the crystal's structure and ground state.", "r²SCAN puts Cu's and Ag's filled d levels too high, so such a compound's gap is typically 0.6 to 1.1 eV too narrow, and can close."], "caution": "Some of these results are doubtful; see the notes after them.", "structure": {"cell": {"a": 3.789, "b": 17.255, "c": 5.93}, "sites": [["Ag", "4a", 0, 0.0373, 0], ["Pt", "4a", 0, 0.316, 0.0099], ["As", "4a", 0, 0.2676, 0.4019], ["S", "4a", 0, 0.0989, 0.6107], ["S", "4a", 0, 0.3695, 0.6374]], "relaxed_in": "r²SCAN", "starting_structure": "a calculated one, made by putting other elements into a structure from the Materials Project or the Crystallography Open Database and relaxing it with the learned potential PET-OMat"}, "values": {"refractive_index_at_long_wavelengths": 3.75, "electronic_permittivity": 14.1, "refractive_index_at_589_nm": 3.7, "refractive_index_at_589_nm_by_polarisation": {"along a": 3.44, "along b": 4.1, "along c": 3.55}, "birefringence_at_long_wavelengths": 0.095, "birefringence_at_589_nm": 0.661, "abbe_number": null, "onset_of_direct_absorption_at_1_per_μm_eV": 1.15, "onset_above_band_gap_eV": 0.43, "onset_of_direct_absorption_at_10_per_μm_eV": 1.51, "direct_absorption_at_589_nm_per_μm": 34, "efficiency_of_an_ideal_solar_cell_0.5_μm_thick_by_direct_absorption_percent": 16.5}, "ground_state": {"method": "r²SCAN", "program": "dft", "energy_above_hull_meV_per_atom": 0, "magnetic_order": "none"}, "notes_on_the_results": {"notes": ["Every transition is moved up by 0.51 eV, which makes the least direct gap 1.12 eV, as in HSE06. The band gap in HSE06 is 0.71 eV, and without phonons nothing is absorbed between the two.", "The transition across r²SCAN's least direct gap, at a point near k = (0, 1, 0.35), is weak: its Kane energy 2|p|²/m is 0.74 eV, as a mean over polarisations (2.2 along a, 0.00 along b and 0.00 along c). The first transition at that point whose mean Kane energy is 1 eV or more lies 0.46 eV higher.", "Some polarisation reaches 1 per μm at 1.12 eV, and at 1.39 eV all of them do, a spread of 0.27 eV. By axis, it is first reached at 1.12 eV along a, 1.39 eV along b and 1.30 eV along c.", "Up to 8 eV, the mean ε₂, smoothed, has peaks of 13 at 2.0 eV, 15 at 3.2 eV and 11 at 4.5 eV.", "Light of 589 nm lies above the direct gap, so the index there is the real part of a complex one, which we haven't tested and which can change fast with the wavelength. The mean index doesn't rise from 656 nm to 486, where it is 4.26 and 3.80, so it has no Abbe number.", "Sunlight (AM1.5G) offers 59.9 mA/cm² above the band gap of 0.71 eV, of which a film 500 nm thick on a mirror, with no reflection at its front, absorbs 41.9 by direct transitions. With only the radiative loss of a perfect absorber with that gap, a film's efficiency would be 16.5%. With so indirect a gap a real film also absorbs with a phonon's help, as silicon does, and could be far more efficient.", "Spin–orbit coupling, which is left out, widens the least direct gap by 0.06 eV, and may move the onsets by as much."]}, "run_times": {"this_property": ["HSE06 single point with band energies (10 atoms, 135 k-points, bands at 9 k-points): 70 s on 16 vCPUs (AMD EPYC).", "HSE06 single point (10 atoms, 135 k-points): 2.5 min on 16 vCPUs (AMD EPYC).", "r²SCAN single point with independent-particle optics, 2 runs (10 atoms, 162 k-points): 40 s (1 k-point for the optics, 25 empty bands) and 6.9 min (49 empty bands) on 4 vCPUs (AMD EPYC).", "Together these used 90 vCPU-minutes."]}}